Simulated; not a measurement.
{"formula": "NdPdSn", "space_group": "Pnma", "property": "Bader charges", "method": {"name": "r²SCAN, with Bader's analysis of the density", "program": "our DFT code", "known_error": "In our tests on ten compounds of lanthanides with 4f in the core, our DFT code's charge on the lanthanide was 0.03 to 0.08 e higher than VASP's, and no other element's differed by more."}, "notes": ["A Bader charge is not an oxidation state: in a salt it's usually smaller, and in an alloy it also counts how the atoms share the space.", "Our own script averages the atoms' charges, and gives any maximum of the density on a bond between two like atoms of a non-metal or metalloid to those atoms.", "Electrons between the atoms, as in an electride, count as an atom's unless the density has a maximum there.", "The values leave out spin–orbit coupling.", "The remaining notes are on the crystal's structure and ground state.", "Nd is calculated as trivalent, with its 4f electrons held in the core, so their moment and levels are left out. Its PAW file is pslibrary's, regenerated with an added f projector that was set by agreement with VASP.", "The ground state's values with spin–orbit coupling are our DFT code's without it, plus the changes that VASP finds in r²SCAN, since our DFT code can't add it with our PAW files that hold 4f electrons in the core."], "values": {"mean_charges_e": {"Nd": 1.53, "Pd": -1.11, "Sn": -0.42}, "mean_basin_volumes_Å3": {"Nd": 20.9, "Pd": 24.1, "Sn": 25.6}}, "structure": {"cell": {"a": 7.511, "b": 4.703, "c": 7.987}, "sites": [["Nd", "4c", 0.0119, 0.25, 0.2034], ["Pd", "4c", 0.3015, 0.25, 0.9163], ["Sn", "4c", 0.19, 0.25, 0.588]], "relaxed_in": "r²SCAN", "starting_structure": "a calculated one from the Materials Project"}, "ground_state": {"method": "r²SCAN", "program": "our DFT code", "energy_above_hull_meV_per_atom": 0, "magnetic_order_without_4f_moments": "none"}, "run_times": {"this_property": ["Our DFT code, r²SCAN single point with Bader charges (12 atoms, 320 k-points): 34 s on 16 vCPUs (Intel Xeon)."]}}